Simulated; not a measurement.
{"formula": "BaSrCu2Se2F2", "space_group": "P4mm", "property": "point defect", "of": {"defect": "Cu vacancy"}, "method": {"name": "r²SCAN supercell at one k-point, searched from several starting structures in PBEsol, corrected for its size, and set against HSE06's band edges", "program": "VASP 6.6.1, with our DFT code for the band edges and the permittivity, and pydefect 0.10.1 for the correction"}, "notes": ["Charges from +1 to −1 were calculated, in a supercell of 64 atoms whose images lie 11.7 Å apart. There, at one mean-value k-point, away from Γ, VASP relaxed six defect structures with PBEsol, and then, with r²SCAN, the best at each charge that the defect held. A relaxation stops, often at its first step in the second functional, once it is predicted to gain under 4 meV more in the first or 8 meV in the second, and that gain is counted. One that runs out of steps may have up to 50 meV left. The size correction (after Kumagai and Oba) uses a static permittivity of 11.9 to 13.1 by axis.", "The remaining notes are on the crystal's structure and ground state.", "r²SCAN puts Cu's and Ag's filled d levels too high, so such a compound's gap is typically 0.6 to 1.1 eV too narrow, and can close."], "caution": "Some of these results are doubtful; see the notes after them.", "structure": {"cell": {"a": 4.134, "c": 9.022}, "sites": [["Ba", "1a", 0, 0, 0], ["Sr", "1b", 0.5, 0.5, 0.3323], ["Cu", "2c", 0.5, 0, 0.659], ["Se", "1a", 0, 0, 0.501], ["Se", "1b", 0.5, 0.5, 0.8199], ["F", "2c", 0.5, 0, 0.1803]], "relaxed_in": "r²SCAN", "starting_structure": "a calculated one from the Open Quantum Materials Database"}, "values": {"host_band_gap_eV": 2.53, "stable_charges": [0, -1], "transition_levels": [{"charges": "0/-1", "above_valence_band_eV": 0.1, "below_conduction_band_eV": 2.43, "kind": "shallow acceptor"}], "formation_energy_with_fermi_level_at_valence_band_top_eV": {"0": 0.58, "-1": 0.68}, "formation_energy_with_fermi_level_in_mid_gap_eV": -0.59, "growth_for_these_energies": {"favours_the_defect": "most", "chemical_potentials_from_elements_at_0_K_eV": {"Cu": -0.09}, "in_equilibrium_with": ["the phases into which the crystal would decompose, in its place", "solid BaCuSeF from the Materials Project", "solid SrCuSeF from the Materials Project", "solid SrF₂ from the Materials Project", "solid BaCuSe₂ (structure by analogy)"]}, "opposite_growth": {"chemical_potentials_from_elements_at_0_K_eV": {"Cu": 0.0}, "in_equilibrium_with": ["the phases into which the crystal would decompose, in its place", "elemental Cu"], "adds_to_formation_energy_eV": 0.09}}, "ground_state": {"method": "r²SCAN", "program": "our DFT code", "energy_above_hull_meV_per_atom": 6, "magnetic_order": "none"}, "notes_on_the_results": {"notes": ["Aligned by the mean electrostatic potential, HSE06's valence-band top lies 0.63 eV below r²SCAN's, and its conduction-band bottom 0.09 eV above r²SCAN's, whose gap is 1.80 eV with the supercell's settings. Unless it is said below, a deep level stays put while those edges move, so its depth changes by that edge's shift.", "The level (0/−1) is shallow: no deeper state of its hole was found by a search that began in PBEsol, and a hydrogen-like model with a calculated band mass of 1.2 free-electron masses binds it by roughly 0.1 eV.", "At a charge of −1, its 4 nearest Se (at first 2.52 Å away) move about 0.05 Å outwards, and its 4 nearest Cu (at first 2.92 Å away) move by under 0.05 Å on average.", "These energies put the crystal 6 meV per atom above its competing phases of other formulas, which is within the functional's error, so it is taken as level with them, which narrows the chemical potentials' range or fixes them.", "F₂ is taken as no richer than at 1000 K and 1 bar, and all else is at 0 K. With the Fermi level less than 1.85 eV below the conduction-band bottom its energy is below zero, so it would form until it had pushed the Fermi level back.", "HSE06 often makes so wide a gap too narrow, by a few tenths of an eV or, in the widest, by over 2 eV, so levels may lie further from one edge or both than is given, and one just inside the true gap may be missed. The edges' error also passes into the formation energies of charged states, and of those with a shallow or localised carrier."], "on_the_method": {"known_error": "This sort of defect wasn't checked systematically, but donors' levels deeper than 0.1 eV were 0.4 eV from measured ones on average, and anion vacancies' 0.6 eV; formation energies were 0.5 eV off for Schottky and Frenkel pairs, nearly all in halides, and a like calculation of neutral oxygen vacancies was 0.8 eV off."}}, "run_times": {"this_property": ["Our DFT code, r²SCAN single point (8 atoms, 64 k-points): 7 s on 4 vCPUs (Intel Xeon).", "Our DFT code, HSE06 single point (8 atoms, 64 k-points): 15 s on 16 vCPUs (AMD EPYC).", "Our DFT code, r²SCAN single point with band energies (8 atoms, 128 k-points, bands at 4 k-points): 12 s on 4 vCPUs (Intel Xeon).", "Our DFT code, r²SCAN DFPT Γ-point phonons, permittivity and Born charges with their ground state (8 atoms, 100 k-points, further k-points of its own for the field's response): 36 s on 16 vCPUs (AMD EPYC).", "pydefect, finite-size charge corrections, 5 runs: 1 to 4 s each on 4 vCPUs, summing to 10 s.", "Its runs, timed or not, include those on the perfect crystal, and any on an element, but not those behind its hull of competing phases."]}}